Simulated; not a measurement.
{"formula": "Ca2IrAgC", "space_group": "P4/mmm", "property": "electric field gradients and quadrupole couplings", "method": {"name": "r²SCAN", "program": "dft", "known_error": "These runs use's own PAW data, which differ from the ground state's."}, "notes": ["The gradients are for atoms at rest. Vzz is the tensor's principal value of largest size. A coupling is the size of eQVzz/h, for the isotope's tabulated quadrupole moment Q (Stone, IAEA, INDC(NDS)-0833, 2021).", "Spin–orbit coupling is left out, which can move the gradients at and beside Ir. In our tests it moved some heavy elements' by next to nothing, and Bi's in Bi₂Se₃ by over half."], "caution": "Some of these results are doubtful; see the notes after them.", "structure": {"cell": {"a": 5.138, "c": 3.822}, "sites": [["Ca", "2e", 0, 0.5, 0.5], ["Ir", "1a", 0, 0, 0], ["Ag", "1c", 0.5, 0.5, 0], ["C", "1b", 0, 0, 0.5]], "relaxed_in": "r²SCAN", "starting_structure": "a calculated one from the Alexandria database"}, "values": {"sites": {"Ca": {"Vzz_1e21_V_per_m2": -5.43, "asymmetry": 0.39, "isotope": "43Ca", "quadrupole_coupling_size_MHz": 5.36, "highest_NQR_line_MHz": 1.13}, "Ir": {"Vzz_1e21_V_per_m2": -89.4, "asymmetry": 0.0, "Vzz_axis": "along c (towards a neighbouring C)", "isotope": "191Ir", "quadrupole_coupling_size_MHz": 1765, "highest_NQR_line_MHz": 882}, "Ag": {"Vzz_1e21_V_per_m2": 0.41, "asymmetry": 0.0}, "C": {"Vzz_1e21_V_per_m2": -5.25, "asymmetry": 0.0}}}, "ground_state": {"method": "r²SCAN", "program": "dft", "energy_above_hull_meV_per_atom": 24, "magnetic_order": "none"}, "notes_on_the_results": {"notes": ["By Löwdin's projections in the DFT code, Ir's d orbitals hold 7.86 electrons, and dxy + dx²−y² − (dxz + dyz)/2 − dz² is +0.77, with z along the axis of Vzz. These counts move charge from anions to cations, so they compare only between sites with like neighbours, and to about 0.03 electron. A positive imbalance makes Vzz more positive, but uneven p orbitals, which aren't counted, often outweigh it.", "The gradient at Ir is less sure than the known error says.", "At Ca, Ag and C, a coarser mesh of k-points may change the gradient by up to a quarter, or by 0.04 × 10²¹ V/m² where it is small."]}, "run_times": {"this_property": ["r²SCAN single point with electric field gradients (5 atoms, 3,840 k-points): 89 s on 4 vCPUs (Intel Xeon).", "r²SCAN single point with electric field gradients on a coarser k-mesh as a check (5 atoms, 1,782 k-points): 42 s on 4 vCPUs (Intel Xeon).", "r²SCAN single point (5 atoms, 882 k-points): 12 s on 4 vCPUs (AMD EPYC).", "Together these used 9.5 vCPU-minutes."]}}